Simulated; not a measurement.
{"formula": "Rb2Hg2PuTe4", "space_group": "C2/m", "property": "Bader charges", "method": {"name": "r²SCAN+rVV10, with Bader's analysis of the density", "program": "our DFT code", "known_error": "In our tests on over 100 crystals, our DFT code's and VASP's mean charges of an element differed by 0.01 e in the median, and by about 0.3 e at most, in perchlorates, where our DFT code's match a calculation with all the electrons."}, "notes": ["Sites are numbered by element in the order of the structure's list, and are given only where an element's atoms differ by 0.05 e or more.", "A Bader charge is not an oxidation state: in a salt it's usually smaller, and in an alloy it also counts how the atoms share the space.", "Our own script averages the atoms' charges, and gives any maximum of the density on a bond between two like atoms of a non-metal or metalloid to those atoms.", "Electrons between the atoms, as in an electride, count as an atom's unless the density has a maximum there.", "The values leave out spin–orbit coupling.", "The remaining notes are on the crystal's structure and ground state.", "A partly filled 5f shell has several states in r²SCAN, and a calculation can end in one that is up to 0.1 eV per atom above the lowest, with another gap and another ranking of the magnetic orders. In our tests, r²SCAN's volumes for metals with moments on plutonium ran from 6% too small to 10% too large.", "The ground state's moments on plutonium are the spins alone, without the orbital moments that spin–orbit coupling brings. The real moments on plutonium, and their order, may be quite different, and in many such metals they vanish.", "DFT can miss strong correlation in the 5f bands of plutonium, so the real states at the Fermi level may be quite different.", "r²SCAN+rVV10 can give a metal moments that are too large, or that the real one lacks, and can choose the wrong order."], "caution": "The crystal's structure or ground state is in some doubt; see the notes after the results.", "structure": {"cell": {"a": 16.771, "b": 4.764, "c": 8.509, "beta": 108.82}, "sites": [["Rb", "4i", 0.1304, 0, 0.5784], ["Hg", "4i", 0.3349, 0, 0.0153], ["Pu", "2a", 0, 0, 0], ["Te", "4i", 0.2026, 0, 0.1894], ["Te", "4i", 0.4994, 0, 0.2533]], "relaxed_in": "r²SCAN+rVV10", "starting_structure": "a calculated one from the Alexandria database"}, "values": {"mean_charges_e": {"Rb": 0.79, "Hg": 0.01, "Pu": 1.52, "Te": -0.78}, "charges_of_unlike_sites_e": {"Te1": -0.62, "Te2": -0.94}, "mean_basin_volumes_Å3": {"Rb": 30.1, "Hg": 27.5, "Pu": 23.9, "Te": 45.6}}, "ground_state": {"method": "r²SCAN+rVV10", "program": "our DFT code", "energy_above_hull_meV_per_atom": 57, "magnetic_order": "ferromagnetic", "kind_of_order_is_decided_in_this_method": false}, "notes_on_the_results": {"notes": ["The remaining notes are on the crystal's structure and ground state.", "The magnetic order is undecided, since an order that lay near or below parallel spins in rougher runs has no final run on this structure.", "A distortion to a lower symmetry strains the crystal by up to 0.4% and shifts atoms by up to 0.02 Å, which is averaged out in the structure that is given."]}, "run_times": {"this_property": ["Our DFT code, r²SCAN+rVV10 single point with Bader charges (18 atoms, 144 k-points, spin-polarised): 10 min on 16 vCPUs (Intel Xeon)."]}}